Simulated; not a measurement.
{"formula": "CaMo3O(PO4)3", "space_group": "P2_1/m", "property": "relaxed structure and formation energy", "method": {"name": "r²SCAN+U (U = 2.7 eV on Mo)", "program": "dft", "known_error": "On oxides and halides with a U in our tests, it missed measured formation enthalpies by 0.03 eV per atom and volumes by 1% on average. Its competing phases and elements may have used any of our builds. Put on one zero, their energies agreed within 0.13 meV per atom in nine of ten, but about one magnetic run in fifty ended in another state."}, "notes": ["The hull is built from a list of measured and predicted phases of these elements, in the same method. Most of those were relaxed by a learned potential and then loosely by DFT, which in a few left the potential's cell as it was.", "The energies of the metals with a U, and of O₂, F₂ and Cl₂, each have a shift that is fitted to measured formation enthalpies.", "A label such as Mo1 counts that element's sites, in the structure's order.", "The formation energy is relative to fcc Ca, Mo's fitted energy, black P (measured enthalpies usually start from red P or else from white P, which lies higher) and O₂'s fitted energy.", "Our list of phases has no other structure of this formula, so none was compared.", "The relaxed crystal is itself among the listed phases, one from the Materials Project.", "The gap in r²SCAN+U may be too narrow, but a U on Mo or W can also open a gap in a crystal that is really a metal.", "r²SCAN+U can choose the wrong magnetic order, or give one to a crystal that really has none."], "caution": "Some of these results are doubtful; see the notes after them.", "values": {"formation_energy_eV_per_atom": -2.46, "energy_above_hull_meV_per_atom": 43, "band_gap_eV": 1.94, "gap_is_direct": true, "least_direct_gap_eV": 1.94, "density_g_per_cm3": 4.01, "volume_Å3_per_atom": 13.03, "magnetic_order": "ferrimagnetic", "kind_of_order_is_decided_in_this_method": false, "net_moment_μB_per_formula_unit": 3.0, "dimensions_of_bonding": 3, "is_polar": false, "nearest_neighbours_Å": {"P–O": 1.51, "Mo–O": 1.99, "Ca–O": 2.47}, "neighbours": {"Ca": "7 O (3 at 2.47, 2 at 2.50 and 2 at 2.59 Å)", "Mo1 and Mo2": "6 O at 1.99 to 2.26 Å [MoO₆ octahedron, uneven bonds, angles 66 to 117°]", "Mo3": "6 O (5 at 2.06 to 2.12 and 1 at 2.97 Å) [distorted MoO₅ square pyramid]", "P1, P2 and P3": "4 O at 1.51 to 1.57 Å", "O1 and O6": "1 P at 1.51 to 1.53 Å and 1 Mo at 2.06 to 2.09 Å (P–O–Mo 141 to 149°)", "O2": "3 Mo (1 at 1.99 and 2 at 2.07 Å)", "O3": "1 P at 1.54 Å and 2 Mo at 2.11 and 2.97 Å", "O4, O8, O9 and O10": "1 P at 1.53 to 1.55 Å, 1 Mo at 2.12 to 2.26 Å and 1 Ca at 2.47 to 2.59 Å", "O5 and O7": "1 P at 1.56 to 1.57 Å and 2 Mo at 2.06 to 2.17 Å"}, "shortest_distances_of_other_pairs_Å": {"Mo–Mo": 3.31, "Ca–Mo": 3.92}, "lowest_mixture_of_other_formulas": [{"formula": "CaMo2O(PO4)2", "space_group": "Pnma", "share_of_atoms": 0.7, "formation_energy_eV_per_atom": -2.573, "structure_is_from": "the Materials Project"}, {"formula": "MoPO4", "space_group": "Cmcm", "share_of_atoms": 0.3, "formation_energy_eV_per_atom": -2.339, "structure_is_by_analogy": true}], "energy_above_that_mixture_meV_per_atom": 43}, "structure": {"cell": {"a": 7.51, "b": 6.612, "c": 10.638, "beta": 99.42}, "sites": [["Ca", "2e", 0.3452, 0.25, 0.8073], ["Mo", "2a", 0, 0, 0], ["Mo", "2e", 0.3515, 0.25, 0.2108], ["Mo", "2e", 0.7617, 0.25, 0.4397], ["P", "2e", 0.2186, 0.25, 0.4989], ["P", "2e", 0.6748, 0.25, 0.1094], ["P", "2e", 0.7465, 0.25, 0.7636], ["O", "2e", 0.0295, 0.25, 0.4189], ["O", "2e", 0.1084, 0.25, 0.102], ["O", "2e", 0.3614, 0.25, 0.41], ["O", "2e", 0.4822, 0.25, 0.0343], ["O", "2e", 0.6425, 0.25, 0.2506], ["O", "2e", 0.8165, 0.25, 0.6387], ["O", "2e", 0.9173, 0.25, 0.8711], ["O", "4f", 0.2262, 0.5526, 0.9085], ["O", "4f", 0.2511, 0.0675, 0.591], ["O", "4f", 0.3745, 0.5697, 0.2158]], "relaxed_in": "r²SCAN+U (U = 2.7 eV on Mo)", "before_relaxation": {"source": "a calculated one from the Alexandria database", "space_group": "P2_1/m", "cell": {"a": 7.76, "b": 6.691, "c": 10.734, "beta": 99.34}, "sites": [["Ca", "2e", 0.3531, 0.25, 0.8079], ["Mo", "2a", 0, 0, 0], ["Mo", "2e", 0.3553, 0.25, 0.2081], ["Mo", "2e", 0.7682, 0.25, 0.4403], ["P", "2e", 0.217, 0.25, 0.4981], ["P", "2e", 0.6781, 0.25, 0.1101], ["P", "2e", 0.7432, 0.25, 0.7652], ["O", "2e", 0.0309, 0.25, 0.4213], ["O", "2e", 0.1106, 0.25, 0.1028], ["O", "2e", 0.3514, 0.25, 0.4061], ["O", "2e", 0.4902, 0.25, 0.0339], ["O", "2e", 0.6429, 0.25, 0.2507], ["O", "2e", 0.8091, 0.25, 0.6396], ["O", "2e", 0.9108, 0.25, 0.8715], ["O", "4f", 0.2242, 0.5532, 0.9073], ["O", "4f", 0.2516, 0.0682, 0.5903], ["O", "4f", 0.3754, 0.5707, 0.214]]}}, "notes_on_the_results": {"notes": ["DFT reaches this structure both by itself and after a learned potential has taken the relaxation's first steps. No distortion of lower symmetry was looked for, except any that an order of spins or orbitals brings, so the crystal may be unstable against one.", "Through its 7 O, Ca shares edges with 2 P, and corners with 7 Mo and 3 P. Through its 6 O, Mo1 shares edges with 2 Mo, and corners with 2 Ca, 2 Mo (Mo–O–Mo 123°) and 4 P. Through its 6 O, Mo2 shares edges with 1 Mo and 1 P, and corners with 3 Ca, 2 Mo (Mo–O–Mo 123°) and 3 P. Through its 6 O, Mo3 shares an edge with 1 Mo, and corners with 2 Ca and 6 P. Through their 4 O, P1 and P3 each share an edge with 1 Ca, and corners with 5 Mo. Through its 4 O, P2 shares an edge with 1 Mo, and corners with 3 Ca and 3 Mo.", "The magnetic order is undecided, since the lowest states are too close to rank with confidence.", "The gap depends on the order: in r²SCAN+U and on the same k-points, another state, with opposed spins and no net moment, has a gap that is 0.23 eV wider.", "Occupations of the d shells' natural orbitals, out of 1 for each spin, with U = 2.7 eV on Mo: Mo1, majority 0.99, 0.98 × 2, 0.30, 0.25 and minority 0.27, 0.21, 0.13, 0.09, 0.07; Mo2, majority 0.99, 0.98 × 2, 0.28, 0.25 and minority 0.26, 0.22, 0.13, 0.10, 0.08; Mo3, majority 0.98 × 3, 0.27, 0.23 and minority 0.24, 0.19, 0.09 × 2, 0.08.", "The band gap is direct, at Γ. Both edges of the gap belong to the majority spin. The valence bands are as high at the zone-boundary point k = (0, 0, 0.5), to within 0.01 eV. Here k is in the reciprocal axes of the conventional cell.", "A U works against bonds between atoms of Mo or W, and favours moments in their place. In our tests the U stretched the Mo–Mo pairs of four halides 0.6 to 0.7 Å beyond their measured lengths, which r²SCAN alone missed by 0.2 to 0.3. It stretched two other crystals' by 0.2, and left several as they were. In this crystal, atoms of Mo or W have moments, and their polyhedra share edges or faces. Not all such neighbours really bond. But if these do, their moments, their couplings and the gap may be false, and a form with shorter bonds may be more stable. An oxide may also seem much more stable than it is: of 36 with such moments, the U lowered the energy above the hull in 28, and by over 100 meV per atom in 11."]}, "run_times": {"relaxation_and_ground_state": ["The learned potential PET-MAD, first guess at the structure, which DFT may not use (40 atoms): 35 s on 4 vCPUs (AMD EPYC).", "r²SCAN+U single point, 44 runs (spin-polarised): from 13 s (40 atoms, 18 k-points, light settings) to 69 s (80 atoms, 36 k-points) on 16 vCPUs, summing to 18 min.", "r²SCAN+U single point (40 atoms, 18 k-points, light settings): 26 s on 4 vCPUs (AMD EPYC).", "r²SCAN+U search for the lowest filling of the orbitals (40 atoms, 9 k-points, spin-polarised, light settings): 18 min on 4 vCPUs (AMD EPYC).", "r²SCAN+U relaxation, 5 runs (spin-polarised): from 23 s (40 atoms, 12 k-points, 6 steps) to 57 s (40 atoms, 24 k-points, 12 steps) on 16 vCPUs (AMD EPYC), summing to 3.2 min.", "r²SCAN+U single point with band energies, 2 runs (40 atoms, 72 k-points, spin-polarised): 52 s (bands at 20 k-points) and 71 s (bands at 54 k-points) on 16 vCPUs (AMD EPYC).", "Together these used 7.4 vCPU-hours."]}}